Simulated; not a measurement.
{"conductor": "Mo (bcc)", "boundary": "Σ5 (210)[001] symmetric tilt boundary", "disorientation_deg": 36.9, "guest": "H", "series": ["The resistance that guests add to the Σ5 (210)[001] symmetric tilt boundary of Mo (bcc)", "The resistance that H adds to conductors' grain boundaries"], "method": "Landauer transmission at zero bias between two semi-infinite perfect crystals, from plane-wave PAW DFT in our DFT code, in r²SCAN, PBEsol and LAK (the meta-GGA of Lebeda, Aschebrock and Kümmel), all on one structure. The junction's potential comes from a slab of 278 atoms, with about 15 Å or more of each crystal, k-points that span 38 Å or more, a Gaussian smearing of 0.1 eV and no search for lower electronic states. Each crystal's potential comes from a bulk run of its own. The plane waves fade out smoothly around 510 eV in r²SCAN, 480 eV in PBEsol and 570 eV in LAK. The conductance per area, G, is averaged over the electrons' energies at 300 K, with the atoms at rest, and is summed over 352 inequivalent k-points in r²SCAN, which the program refined. With G₁ and G₂ the perfect crystals' ballistic conductances, the specific resistance is 1/G − (1/G₁ + 1/G₂)/2, a formula that takes the arriving electrons' directions to be randomised. 1 fΩ m² is 10⁻¹⁵ Ω m². Those sizes and methods are of the cell with 1.13 guests per nm². The clean boundary has the same cutoffs, in its own repeat.", "structure_found_by": "The clean boundary is flat, ordered and at 0 K. 8,089 trials on interatomic potentials, ranked by the learned potential PET-MAD, proposed its forms. r²SCAN relaxed the best in a periodic bicrystal, whose boundaries are about 13 Å apart, and this is the lowest that ended soundly, or the simplest that ties with it. It was then set between two perfect crystals at r²SCAN's lattice, which were held at the offset of that bicrystal's grains, and r²SCAN relaxed the 19 Å between them again, in a slab with about 7 Å or more of each. At 1.13 guests per nm², a learned potential proposed the guest's sites, r²SCAN relaxed 13 of them, and the lowest sound one was taken. Every cell was relaxed as a bicrystal with guests at one of its two boundaries, whose grains could part and slide, and then between perfect crystals as the clean one was. The guests are an ordered array, and not a random one. The dilute guest had no moment over 0.1 μB, so no cell has spin.", "tests": "On 15 ordered grain boundaries in 11 conductors, 25 Å of each crystal in the slab changed the resistance by at most 0.5%. Relaxing a region about 10 Å thicker around each of those boundaries changed its resistance by at most 2%. As a second code, SIESTA with TBtrans repeated 200 of our smaller ordered boundaries in PBEsol, on the same structures and by the same formula. Of those, 95 had a guest, and 183 were drawn at random. It gave no result on 2 more. Our DFT code's whole resistance differed from SIESTA's by a median 1.3%, and by at most 20%. In seven null tests, in which the guest was the host's own atom in a shaken supercell, the resistance came within 1.5% of the clean boundary's, and our margin for a real change is twice that. Without the refined run, what the guests add in the main method moved by a median 0.2% of the clean boundary's resistance, and by at most 3%, in 51 cells of 19 cases. A null test at copper's coherent twin was then 3.6% off, so without that run the margin is 7% at a boundary that reflects under a tenth.", "lab_check": "We found no usable measurement of what a known amount of an impurity adds to a boundary's resistance. On elemental metals' clean boundaries this method missed its lab check, as in earlier studies, since real polycrystals resisted up to several times as much.", "the_dilute_site": {"about": "In r²SCAN, PBEsol and RPBE, on r²SCAN's structures, scaled to each method's lattice, at a fixed length and at 0 K. A negative energy favours the boundary over the guest's lowest site in the bulk. In 20 tests, twice the area moved such an energy by about 0.04 eV on average (3 to 6% of the mean size), and by 0.2 eV at most. The lab check above isn't of these energies.", "sort": "an added atom", "distance_from_the_boundary's_plane_A": 0.44, "segregation_energy_eV": {"r²SCAN": -0.89, "PBEsol": -0.93, "RPBE": -0.83}}, "by_coverage": [{"guests_per_nm2": 1.13, "guests'_spacing_along_their_rows_and_between_those_A": [7.0, 12.6], "doubts": ["Some of these results are doubtful; see the notes after them."], "results": {"r²SCAN": {"specific_resistance_fOhm_m2": 0.957, "conductance_per_fOhm_m2": 0.561, "perfect_crystal's_ballistic_conductance_per_fOhm_m2": 1.21, "percent_of_channels_reflected": 53.7, "program's_estimate_of_the_k_sum's_error_in_the_conductance_percent": 0.9}, "PBEsol": {"specific_resistance_fOhm_m2": 0.916, "conductance_per_fOhm_m2": 0.5833, "perfect_crystal's_ballistic_conductance_per_fOhm_m2": 1.25, "percent_of_channels_reflected": 53.4, "program's_estimate_of_the_k_sum's_error_in_the_conductance_percent": 0.8}, "LAK": {"specific_resistance_fOhm_m2": 1.01, "conductance_per_fOhm_m2": 0.5362, "perfect_crystal's_ballistic_conductance_per_fOhm_m2": 1.17, "percent_of_channels_reflected": 54.0, "program's_estimate_of_the_k_sum's_error_in_the_conductance_percent": 0.9}}, "clean_boundary's_specific_resistance_fOhm_m2": {"r²SCAN": 0.946, "PBEsol": 0.908, "LAK": 0.991}, "added_resistance_fOhm_m2": {"r²SCAN": 0.012, "PBEsol": 0.008, "LAK": 0.016}, "added_as_percent_of_the_clean": {"r²SCAN": 1, "PBEsol": 1, "LAK": 2}, "agreement": "The change is within our margin of 3% in every method.", "in_r²SCAN": {"guest's_neighbours_within_1.25_times_its_shortest_bonds_A": {"Mo": [1.99, 2.07, 2.09, 2.12, 2.13, 2.4]}, "widening_over_the_clean_boundary_A": 0.01, "grains'_slide_from_the_start_A": 0.02, "largest_change_in_a_distance_under_3.5_A_from_the_start_A": 0.03, "guest's_Bader_charge_e": -0.51}, "notes_on_the_results": {"doubts": ["In r²SCAN and PBEsol and LAK this cell or the clean one lacks the second, refined self-consistent run, so their difference is less sure."]}}], "the_boundary": {"about": "In r²SCAN, for the clean boundary in the periodic bicrystal. A bond joins atoms within 3.8 Å. An atom is disturbed if its neighbours lie, as a root mean square, over a tenth of the shortest bond from their places in either grain.", "lattice_constants_A": [3.151, 3.151, 3.151], "energy_J_m2": 2.16, "excess_volume_A3_per_A2": 0.24, "repeat's_area_A2": 88.8, "the_boundary's_plane_is": "no mirror or glide plane", "disturbed_atoms_per_nm2": 34.9, "net_bonds_missing_per_nm2": 2.3, "shortest_distances_A": {"bicrystal": {"Mo–Mo": 2.51}, "bulk": {"Mo–Mo": 2.73}}}, "structure_at_1.13_guests_per_nm2": {"guest's_place_among_the_atoms_between_counted_from_0": 52, "repeat_in_the_plane_A": [[12.6031, 0.0, 0.0], [0.0, 7.0453, 0.0]], "lower_crystal": {"fills_the_heights_below_A": 3.378, "vectors_A": [[3.1508, 0.0, 0.0], [0.0, 7.0453, 0.0], [-1.5754, 2.1136, 0.7045]], "atoms_A": [["Mo", 8.686, 7.049, 6.549]]}, "atoms_between_A": [["Mo", 2.386, 5.641, 3.728], ["Mo", 5.535, 5.642, 3.736], ["Mo", 8.683, 5.641, 3.729], ["Mo", 11.835, 5.639, 3.725], ["Mo", 0.81, 0.711, 4.431], ["Mo", 3.962, 0.712, 4.44], ["Mo", 7.106, 0.712, 4.441], ["Mo", 10.257, 0.711, 4.432], ["Mo", 11.835, 2.819, 5.131], ["Mo", 2.387, 2.82, 5.139], ["Mo", 5.534, 2.821, 5.152], ["Mo", 8.68, 2.82, 5.141], ["Mo", 10.255, 4.94, 5.837], ["Mo", 0.81, 4.941, 5.836], ["Mo", 3.961, 4.941, 5.846], ["Mo", 7.105, 4.94, 5.848], ["Mo", 11.833, 0.008, 6.538], ["Mo", 2.391, 0.008, 6.551], ["Mo", 8.674, 0.008, 6.554], ["Mo", 5.534, 0.006, 6.576], ["Mo", 0.81, 2.116, 7.251], ["Mo", 10.253, 2.116, 7.253], ["Mo", 3.962, 2.121, 7.27], ["Mo", 7.102, 2.121, 7.272], ["Mo", 11.833, 4.22, 7.913], ["Mo", 2.386, 4.22, 7.935], ["Mo", 8.678, 4.219, 7.942], ["Mo", 5.532, 4.221, 7.971], ["Mo", 0.811, 6.362, 8.643], ["Mo", 10.249, 6.361, 8.647], ["Mo", 3.966, 6.363, 8.674], ["Mo", 7.1, 6.361, 8.679], ["Mo", 11.831, 1.404, 9.359], ["Mo", 2.386, 1.397, 9.382], ["Mo", 8.677, 1.393, 9.387], ["Mo", 5.532, 1.386, 9.424], ["Mo", 0.789, 3.523, 10.024], ["Mo", 10.272, 3.519, 10.029], ["Mo", 3.943, 3.523, 10.057], ["Mo", 7.114, 3.522, 10.06], ["Mo", 11.831, 5.66, 10.603], ["Mo", 2.351, 5.656, 10.669], ["Mo", 8.718, 5.651, 10.694], ["Mo", 5.528, 5.63, 10.82], ["Mo", 0.843, 0.713, 11.597], ["Mo", 10.214, 0.7, 11.603], ["Mo", 3.992, 0.631, 11.676], ["Mo", 7.067, 0.616, 11.683], ["Mo", 11.83, 2.847, 12.063], ["Mo", 2.342, 2.89, 12.067], ["Mo", 8.705, 2.881, 12.065], ["Mo", 5.52, 2.905, 12.086], ["H", 11.839, 6.876, 12.668], ["Mo", 0.568, 5.277, 12.869], ["Mo", 10.574, 5.26, 12.921], ["Mo", 3.05, 5.371, 13.142], ["Mo", 8.088, 5.33, 13.181], ["Mo", 5.556, 5.274, 13.396], ["Mo", 0.816, 2.886, 14.13], ["Mo", 10.203, 2.863, 14.137], ["Mo", 3.962, 2.85, 14.142], ["Mo", 7.07, 2.833, 14.143], ["Mo", 11.817, 0.58, 14.515], ["Mo", 2.323, 0.652, 14.557], ["Mo", 8.692, 0.655, 14.566], ["Mo", 5.499, 0.686, 14.592], ["Mo", 0.823, 5.607, 15.438], ["Mo", 10.181, 5.612, 15.461], ["Mo", 3.945, 5.641, 15.572], ["Mo", 7.075, 5.642, 15.58], ["Mo", 11.807, 3.497, 16.145], ["Mo", 2.376, 3.496, 16.165], ["Mo", 8.637, 3.492, 16.17], ["Mo", 5.512, 3.499, 16.188], ["Mo", 0.779, 1.365, 16.798], ["Mo", 10.236, 1.364, 16.808], ["Mo", 3.927, 1.375, 16.835], ["Mo", 7.086, 1.375, 16.839], ["Mo", 11.809, 6.334, 17.517], ["Mo", 2.344, 6.338, 17.542], ["Mo", 8.667, 6.336, 17.546], ["Mo", 5.506, 6.337, 17.563], ["Mo", 0.777, 4.193, 18.247], ["Mo", 10.235, 4.193, 18.251], ["Mo", 3.927, 4.192, 18.285], ["Mo", 7.083, 4.191, 18.29], ["Mo", 11.808, 2.092, 18.931], ["Mo", 2.35, 2.091, 18.943], ["Mo", 8.661, 2.089, 18.946], ["Mo", 5.505, 2.088, 18.959], ["Mo", 0.774, 7.025, 19.638], ["Mo", 10.238, 7.025, 19.643], ["Mo", 3.922, 7.026, 19.663], ["Mo", 7.087, 7.025, 19.665], ["Mo", 5.504, 4.915, 20.371], ["Mo", 2.349, 4.914, 20.363], ["Mo", 11.807, 4.913, 20.356], ["Mo", 8.662, 4.913, 20.364], ["Mo", 7.082, 2.792, 21.074], ["Mo", 3.926, 2.793, 21.072], ["Mo", 0.776, 2.794, 21.059], ["Mo", 10.234, 2.794, 21.061], ["Mo", 8.658, 0.684, 21.771], ["Mo", 5.504, 0.683, 21.775], ["Mo", 2.35, 0.684, 21.769], ["Mo", 11.806, 0.685, 21.764], ["Mo", 10.231, 5.615, 22.475], ["Mo", 7.08, 5.613, 22.481], ["Mo", 3.926, 5.613, 22.481], ["Mo", 0.776, 5.616, 22.474]], "upper_crystal": {"fills_the_heights_above_A": 22.828, "vectors_A": [[-3.1508, 0.0, 0.0], [0.0, -7.0453, 0.0], [1.5754, -2.1136, 0.7045]], "atoms_A": [["Mo", 3.928, -0.024, 19.658]]}}, "run_times": ["r²SCAN relaxation between two leads, in our DFT code (189 atoms): 23 s on one H200.", "r²SCAN relaxation of a bicrystal and its third vector, in our DFT code, 2 runs (146 to 147 atoms): 140 to 387 s each on 32 vCPUs (Intel Xeon).", "r²SCAN relaxation between two leads, in our DFT code (190 atoms): 930 s on 32 vCPUs (Intel Xeon).", "r²SCAN transmission in our DFT code, 2 runs (277 to 278 atoms): 508 to 512 s each on one H100.", "PBEsol transmission in our DFT code (278 atoms): 480 s on one H100.", "LAK transmission in our DFT code, 2 runs (277 to 278 atoms): 620 to 635 s each on one H100.", "PBEsol transmission in our DFT code (277 atoms): 16,801 s on 32 vCPUs (Intel Xeon).", "transmission in our DFT code, with no result as it passed its time limit: 36,004 s on 32 vCPUs (Intel Xeon)."]}